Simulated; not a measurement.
{"formula": "LaMg2Ir", "space_group": "Cmcm", "property": "relaxed structure and formation energy", "method": {"name": "r²SCAN", "program": "our DFT code", "known_error": "On alloys and other crystals with few anions or none in our tests, it missed measured formation enthalpies by 0.05 eV per atom and volumes by 1.5% on average. Its competing phases and elements may have used any of our builds. Put on one zero, their energies agreed within 0.13 meV per atom in nine of ten, but about one magnetic run in fifty ended in another state."}, "notes": ["A learned potential took the relaxation's first steps, and DFT finished it. No distortion of lower symmetry was looked for, except any that an order of spins or orbitals brings, so the crystal may be unstable against one.", "The values with spin–orbit coupling rest on a further run, with no atom moved. All the others leave it out. In our tests on six compounds, our DFT code and VASP differed by 0.01 eV per atom on average in the coupling's effect on the formation energy.", "The hull is built from a list of measured and predicted phases of these elements, in the same method. Most of those were relaxed by a learned potential and then loosely by DFT, which in a few left the potential's cell as it was.", "In our tests the cohesive energies of 22 transition metals missed by 0.4 eV per atom on average, and a compound carries its elements' errors in proportion.", "The states at the Fermi level are averaged over about 0.1 eV.", "The formation energy is relative to double hcp La, hcp Mg and fcc Ir.", "Our list of phases has no other structure of this formula, so none was compared."], "values": {"formation_energy_eV_per_atom": -0.498, "energy_above_hull_meV_per_atom": 5, "cohesive_energy_eV_per_atom": 4.12, "band_gap_eV": 0.0, "states_at_fermi_level_per_eV_per_atom": 0.7, "unenhanced_sommerfeld_coefficient_mJ_per_K2_per_mol_of_atoms": 1.65, "density_g_per_cm3": 6.86, "volume_Å3_per_atom": 22.98, "magnetic_order": "none", "formation_energy_with_spin_orbit_eV_per_atom": -0.482, "band_gap_with_spin_orbit_eV": 0.0, "states_at_fermi_level_with_spin_orbit_per_eV_per_atom": 0.7, "dimensions_of_bonding": 3, "is_polar": false, "nearest_neighbours_Å": {"Mg–Ir": 2.76, "La–Ir": 3.0}, "neighbours": {"La": "3 Ir (1 at 3.00 and 2 at 3.02 Å) and 10 Mg (2 at 3.31, 4 at 3.49 and 4 at 3.51 Å)", "Mg": "3 Ir (2 at 2.76 and 1 at 2.83 Å), 4 Mg (2 at 2.97, 1 at 3.26 and 1 at 3.44 Å) and 5 La (1 at 3.31, 2 at 3.49 and 2 at 3.51 Å)", "Ir": "6 Mg (4 at 2.76 and 2 at 2.83 Å) and 3 La (1 at 3.00 and 2 at 3.02 Å)"}, "lowest_mixture_of_other_formulas": [{"formula": "LaMgIr", "space_group": "Pnma", "share_of_atoms": 0.657, "formation_energy_eV_per_atom": -0.656, "structure_is_by_analogy": true}, {"formula": "Mg44Ir7", "space_group": "F-43m", "share_of_atoms": 0.188, "formation_energy_eV_per_atom": -0.228, "structure_is_from": "the Materials Project"}, {"formula": "La6Mg23Ir", "space_group": "Fm-3m", "share_of_atoms": 0.155, "formation_energy_eV_per_atom": -0.182, "structure_is_by_analogy": true}], "energy_above_that_mixture_meV_per_atom": 5}, "structure": {"cell": {"a": 4.217, "b": 10.33, "c": 8.44}, "sites": [["La", "4c", 0, 0.0613, 0.25], ["Mg", "8f", 0, 0.34, 0.057], ["Ir", "4c", 0, 0.7707, 0.25]], "relaxed_in": "r²SCAN", "before_relaxation": {"source": "a calculated one, made by putting other elements into a structure from the Materials Project or the Crystallography Open Database and relaxing it with the learned potential PET-OMat", "space_group": "Cmcm", "cell": {"a": 4.189, "b": 10.343, "c": 8.54}, "sites": [["La", "4c", 0, 0.0607, 0.25], ["Mg", "8f", 0, 0.3418, 0.0559], ["Ir", "4c", 0, 0.7674, 0.25]]}}, "notes_on_the_results": {"notes": ["The relaxed crystal is itself among the listed phases, one from OQMD.", "No lower state came from starting with parallel or opposed spins."]}, "run_times": {"relaxation_and_ground_state": ["The learned potential PET-MAD, first guess at the structure, which DFT may not use (8 atoms): 12 s on 4 vCPUs (Intel Xeon).", "Our DFT code, r²SCAN single point, 8 runs (8 atoms): from 10 s (300 k-points, light settings) to 26 s (240 k-points, spin-polarised, light settings) on 4 vCPUs (AMD EPYC), summing to 2.4 min.", "Our DFT code, r²SCAN single point, 4 runs (16 atoms, spin-polarised, light settings): from 10 s (120 k-points) to 17 s (150 k-points) on 16 vCPUs (AMD EPYC), summing to 52 s.", "Our DFT code, r²SCAN relaxation (8 atoms, 240 k-points, 7 steps): 14 s on 16 vCPUs (AMD EPYC).", "Our DFT code, r²SCAN single point with band energies (8 atoms, 240 k-points, bands at 204 k-points): 9 s on 16 vCPUs (AMD EPYC).", "Our DFT code, r²SCAN single point with density of states (8 atoms, 108 k-points, 864-point k-mesh for the density of states): 16 s on 4 vCPUs (AMD EPYC).", "Our DFT code, r²SCAN+SOC single point with density of states (8 atoms, 108 k-points, 864-point k-mesh for the density of states): 26 s on 16 vCPUs (AMD EPYC).", "Together these used 39 vCPU-minutes."]}}